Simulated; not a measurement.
{"formula": "Ti6Co2Zn", "space_group": "Immm", "property": "electric field gradients and quadrupole couplings", "method": {"name": "r²SCAN", "program": "dft", "known_error": "In our tests on 74 crystals, none a known magnet or with a U, 83 quadrupole couplings lay typically 10% from the measured ones, but small ones can be far off, and in four salts with nearly degenerate d orbitals Fe's Mössbauer splittings were mostly 1.6 to 3 times too large."}, "notes": ["The gradients are for atoms at rest. Vzz is the tensor's principal value of largest size. A coupling is the size of eQVzz/h, for the isotope's tabulated quadrupole moment Q (Stone, IAEA, INDC(NDS)-0833, 2021). A site's number counts its element's sites in the structure's order.", "The gradients are those of the magnetic state, whose order, uneven filling of the orbitals or slight distortion can give a site a gradient or an asymmetry that the structure's symmetry forbids. Where it makes a site's atoms differ, the largest is given. An NQR line leaves out the hyperfine field of that order, which would split it.", "The remaining notes are on the crystal's structure and ground state.", "r²SCAN puts the magnetic metals Cr, Fe and Co too low in energy beside many of their compounds, so one that has been made can seem unstable, most of all where that element is among its competing phases."], "caution": "Some of these results are doubtful; see the notes after them.", "structure": {"cell": {"a": 8.027, "b": 8.199, "c": 8.418}, "sites": [["Ti", "8l", 0, 0.2153, 0.1809], ["Ti", "8m", 0.2894, 0, 0.2402], ["Ti", "8n", 0.3143, 0.2841, 0], ["Co", "4e", 0.1531, 0, 0], ["Co", "4i", 0, 0, 0.3585], ["Zn", "2b", 0, 0.5, 0.5], ["Zn", "2d", 0.5, 0, 0.5]], "relaxed_in": "r²SCAN", "starting_structure": "a calculated one from the Alexandria database"}, "values": {"sites": {"Ti1": {"Vzz_1e21_V_per_m2": 1.89, "asymmetry": 0.65, "isotope": "49Ti", "quadrupole_coupling_size_MHz": 11.3, "highest_NQR_line_MHz": 2.31}, "Ti2": {"Vzz_1e21_V_per_m2": 2.81, "asymmetry": 0.67, "isotope": "49Ti", "quadrupole_coupling_size_MHz": 16.8, "highest_NQR_line_MHz": 3.42}, "Ti3": {"Vzz_1e21_V_per_m2": -4.71, "asymmetry": 0.63, "isotope": "49Ti", "quadrupole_coupling_size_MHz": 28.1, "highest_NQR_line_MHz": 5.78}, "Co1": {"Vzz_1e21_V_per_m2": 6.5, "asymmetry": 0.53, "Vzz_axis": "along c", "isotope": "59Co", "quadrupole_coupling_size_MHz": 66.0, "highest_NQR_line_MHz": 13.7}, "Co2": {"Vzz_1e21_V_per_m2": -2.86, "asymmetry": 0.32, "Vzz_axis": "along a", "isotope": "59Co", "quadrupole_coupling_size_MHz": 29.1, "highest_NQR_line_MHz": 6.16}, "Zn1": {"Vzz_1e21_V_per_m2": -2.92, "asymmetry": 0.46, "isotope": "67Zn", "quadrupole_coupling_size_MHz": 8.61, "highest_NQR_line_MHz": 2.49}, "Zn2": {"Vzz_1e21_V_per_m2": -1.87, "asymmetry": 0.81, "isotope": "67Zn", "quadrupole_coupling_size_MHz": 5.53, "highest_NQR_line_MHz": 1.51}}}, "ground_state": {"method": "r²SCAN", "program": "dft", "energy_above_hull_meV_per_atom": 112, "magnetic_order": "antiferromagnetic", "kind_of_order_is_decided_in_this_method": false}, "notes_on_the_results": {"notes": ["By Löwdin's projections, Co1's d orbitals hold 7.93 electrons, and dxy + dx²−y² − (dxz + dyz)/2 − dz² is −0.05, with z along the axis of Vzz; Co2's d orbitals hold 7.92 electrons, and dxy + dx²−y² − (dxz + dyz)/2 − dz² is 0.00, with z along the axis of Vzz. These counts move charge from anions to cations, so they compare only between sites with like neighbours, and to about 0.03 electron. A positive imbalance makes Vzz more positive, but uneven p orbitals, which aren't counted, often outweigh it.", "At Ti1, Ti2, Ti3, Zn1 and Zn2, a coarser mesh of k-points may change the gradient by up to a quarter, or by 0.04 × 10²¹ V/m² where it is small.", "Where the asymmetry is near 1, Vzz's sign and axis say little.", "The remaining notes are on the crystal's structure and ground state.", "The magnetic order is undecided, since the lowest states are too close to rank with confidence. DFT often gives a metal weak moments that the real one lacks, so this one's may not be real."]}, "run_times": {"this_property": ["r²SCAN single point with electric field gradients, 2 runs (36 atoms, spin-polarised): 2.5 min (96 k-points) and 4.7 min (200 k-points) on 16 vCPUs (Intel Xeon).", "r²SCAN single point (36 atoms, 144 k-points, spin-polarised): 11 min on 16 vCPUs (Intel Xeon).", "Together these used 4.8 vCPU-hours."]}}